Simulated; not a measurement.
{"formula": "Nb4SiC2", "space_group": "Cmcm", "property": "Bader charges", "method": {"name": "r²SCAN, with Bader's analysis of the density", "program": "our DFT code", "known_error": "In our tests on over 100 crystals, our DFT code's and VASP's mean charges of an element differed by 0.01 e in the median, and by about 0.3 e at most, in perchlorates, where our DFT code's match a calculation with all the electrons."}, "notes": ["Sites are numbered by element in the order of the structure's list, and are given only where an element's atoms differ by 0.05 e or more.", "A Bader charge is not an oxidation state: in a salt it's usually smaller, and in an alloy it also counts how the atoms share the space.", "Our own script averages the atoms' charges, and gives any maximum of the density on a bond between two like atoms of a non-metal or metalloid to those atoms.", "Electrons between the atoms, as in an electride, count as an atom's unless the density has a maximum there."], "structure": {"cell": {"a": 3.301, "b": 10.445, "c": 11.081}, "sites": [["Nb", "4a", 0, 0, 0], ["Nb", "4c", 0, 0.4251, 0.25], ["Nb", "8f", 0, 0.2672, 0.6099], ["Si", "4c", 0, 0.1071, 0.25], ["C", "8f", 0, 0.3632, 0.0622]], "relaxed_in": "r²SCAN", "starting_structure": "a calculated one from the Alexandria database"}, "values": {"mean_charges_e": {"Nb": 1.25, "Si": -1.28, "C": -1.86}, "charges_of_unlike_sites_e": {"Nb1": 1.47, "Nb2": 1.02, "Nb3": 1.26}, "mean_basin_volumes_Å3": {"Nb": 13.4, "Si": 18.6, "C": 11.6}}, "ground_state": {"method": "r²SCAN", "program": "our DFT code", "energy_above_hull_meV_per_atom": 51, "magnetic_order": "none"}, "run_times": {"this_property": ["Our DFT code, r²SCAN single point with Bader charges (14 atoms, 450 k-points): 15 s on 16 vCPUs (AMD EPYC)."]}}